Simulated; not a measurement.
{"formula": "Ba2Cu2PtO6", "space_group": "Cm", "property": "Bader charges", "method": {"name": "r²SCAN+U (U = 3 eV on Cu), with Bader's analysis of the density", "program": "our DFT code", "known_error": "In our tests on over 100 crystals, our DFT code's and VASP's mean charges of an element differed by 0.01 e in the median, and by about 0.3 e at most, in perchlorates, where our DFT code's match a calculation with all the electrons."}, "notes": ["A Bader charge is not an oxidation state: in a salt it's usually smaller, and in an alloy it also counts how the atoms share the space.", "Our own script averages the atoms' charges, and gives any maximum of the density on a bond between two like atoms of a non-metal or metalloid to those atoms.", "The values leave out spin–orbit coupling.", "The remaining notes are on the crystal's structure and ground state.", "The crystal's structure is within 0.1 Å of space group C2/m.", "In our tests on ten oxides and oxychlorides of divalent Cu, the gap in r²SCAN with a U missed measured ones by 0.4 eV on average, and was from 1.0 too narrow to 0.4 too wide.", "With spin–orbit coupling a gap in r²SCAN+U is usually too narrow, so it needn't be nearer the real one than the gap without.", "r²SCAN+U can choose the wrong magnetic order, or give one to a crystal that really has none.", "Where Cu is beyond divalent, the gap and the moments can be false: r²SCAN with a U gave both to LaCuO₃, whose films are paramagnetic metals (Wang et al., arXiv:2504.07369, 2025).", "With a U, an order of the d orbitals can distort a crystal far more than it really does."], "values": {"mean_charges_e": {"Ba": 1.58, "Cu": 0.94, "Pt": 1.66, "O": -1.12}, "mean_basin_volumes_Å3": {"Ba": 22.7, "Cu": 12.0, "Pt": 12.6, "O": 12.8}}, "structure": {"cell": {"a": 10.114, "b": 5.859, "c": 6.235, "beta": 120.88}, "sites": [["Ba", "2a", 0, 0, 0], ["Ba", "2a", 0.4375, 0, 0.3269], ["Cu", "2a", 0.6322, 0, 0.8928], ["Cu", "2a", 0.8057, 0, 0.4331], ["Pt", "2a", 0.2211, 0, 0.6635], ["O", "2a", 0.4498, 0, 0.8884], ["O", "2a", 0.9881, 0, 0.4278], ["O", "4b", 0.2129, 0.2255, 0.4152], ["O", "4b", 0.2338, 0.2298, 0.9159]], "relaxed_in": "r²SCAN+U (U = 3 eV on Cu)", "starting_structure": "a calculated one from the Alexandria database"}, "ground_state": {"method": "r²SCAN+U", "program": "our DFT code", "energy_above_hull_meV_per_atom": 121, "magnetic_order": "antiferromagnetic"}, "notes_on_the_results": {"notes": ["The remaining notes are on the crystal's structure and ground state.", "The crystal's relaxation began in space group R-3m with 11 atoms in the primitive cell, and didn't keep that symmetry."]}, "run_times": {"this_property": ["Our DFT code, r²SCAN+U single point with Bader charges (22 atoms, 144 k-points, spin-polarised): 80 s on 16 vCPUs (AMD EPYC)."]}}